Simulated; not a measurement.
{"formula": "Fe3O4", "space_group": "Imma", "property": "magnetic ground state among collinear orders", "method": {"name": "r²SCAN+U (U = 2.5 eV on Fe)", "program": "dft", "known_error": "On oxides and halides with a U in our tests, it told rightly whether a magnet has a net moment or is an antiferromagnet in 158 of 184, missed measured ordered moments by 0.3 μB on average, and gave an order to 10 of 11 that really have none."}, "notes": ["The moments are spins alone, and a site's is that within a sphere whose radius is about 0.4 of its atom's shortest bond.", "A label such as Fe3 counts that element's sites, in the structure's order.", "In our tests on oxides, the gap in r²SCAN with a U missed measured ones by 0.5 eV on average, and was about as often too wide as too narrow.", "With a U, an order of the d orbitals can distort a crystal far more than it really does."], "caution": "Some of these results are doubtful; see the notes after them.", "structure": {"cell": {"a": 5.914, "b": 5.979, "c": 8.506}, "sites": [["Fe", "4a", 0, 0, 0], ["Fe", "4c", 0.25, 0.25, 0.25], ["Fe", "4e", 0, 0.25, 0.6309], ["O", "8h", 0, 0.0041, 0.2382], ["O", "8i", 0.2358, 0.25, 0.9982]], "relaxed_in": "r²SCAN+U (U = 2.5 eV on Fe)", "starting_structure": "a measured one from the Crystallography Open Database"}, "values": {"magnetic_order": "ferrimagnetic", "kind_of_order_is_decided_in_this_method": true, "net_moment_μB_per_formula_unit": 4.0, "magnetisation_T": 0.62, "site_moments_μB": {"Fe3": -3.72, "Fe1": 3.95, "Fe2": 3.43, "O2": 0.09}, "list_of_orders": [{"order": "the ground state's order (spins opposed in none of the Fe2–Fe2 pairs at 2.99 Å, none of the Fe1–Fe1 pairs at 3.01 Å, none of the Fe1–Fe2 pairs at 3.01 Å, all of the Fe1–Fe3 pairs at 3.50 Å and all of the Fe2–Fe3 pairs at 3.57 Å)", "energy_meV_per_magnetic_atom": -184}, {"order": "spins opposed in all of the Fe2–Fe2 pairs at 2.99 Å, none of the Fe1–Fe1 pairs at 3.01 Å, half of the Fe1–Fe2 pairs at 3.01 Å, all of the Fe1–Fe3 pairs at 3.50 Å and half of the Fe2–Fe3 pairs at 3.57 Å", "energy_meV_per_magnetic_atom": -144}, {"order": "spins opposed in none of the Fe2–Fe2 pairs at 2.99 Å, all of the Fe1–Fe1 pairs at 3.01 Å, half of the Fe1–Fe2 pairs at 3.01 Å, half of the Fe1–Fe3 pairs at 3.50 Å and all of the Fe2–Fe3 pairs at 3.57 Å", "energy_meV_per_magnetic_atom": -118}, {"order": "parallel spins", "energy_meV_per_magnetic_atom": 0}]}, "measured": ["The measured magnetic order is ferrimagnetic, with the tetrahedral and octahedral sites' moments antiparallel (quoted by Mathon et al., arXiv:physics/0407014, 2004).", "The measured net moment is 4.07 μB per formula unit, on a bulk sample (quoted by Kuschel et al., arXiv:1611.04402, 2016).", "A real order can be non-collinear, or repeat over a longer distance than any of the few arrangements that are calculated.", "A measured moment includes the orbital part, which a calculation without spin–orbit coupling leaves out.", "Measured on Fe3O4 (spinel, Fd-3m): saturation magnetisation 0.6 T (298 K).", "Measured on Fe3O4 (inverse spinel, Fd-3m): saturation magnetisation 0.608 T (290 K).", "Measured on Fe3O4 (Fd-3m): saturation magnetisation 0.603 T (bulk value).", "Measured on Fe3O4 (magnetite): saturation moment per atom 0.586 μB (saturation moment per formula unit, 0 K).", "Measured on Fe3O4 (spinel, Fd-3m): saturation moment per atom 0.6 μB.", "Measured on Fe3O4 (magnetite): saturation moment per atom 0.6 μB (extrapolated to 0 K)."], "ground_state": {"method": "r²SCAN+U", "program": "dft", "energy_above_hull_meV_per_atom": 0}, "notes_on_the_results": {"notes": ["By their coarse meshes of k-points, the list's energies can be several meV off.", "The crystal's relaxation began in space group Fd-3m with 14 atoms in the primitive cell, and didn't keep that symmetry.", "Spins are parallel out to 2.99 Å, and opposed in all of the Fe1–Fe3 pairs at 3.48 Å and in all of the Fe2–Fe3 pairs at 3.49 Å.", "This is the lowest state found from 19 collinear starts. The list's distances and energies, per Fe, are from rougher runs with fewer k-points, on the structure relaxed from parallel spins. With the two compared states relaxed and with the full k-points, this state lies 193 meV per Fe below parallel spins. The list leaves out further states, from −107 up.", "The electrons with a U may settle in several states, and this is the lowest that a search found in this cell. The orbitals with a U have less symmetry than the starting structure, and the atoms were free to follow."]}}